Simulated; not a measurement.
{"formula": "CoSi", "space_group": "P2_13", "property": "a structure, formation energy and energy above competing phases from up to four learned potentials", "method": {"name": "a look by learned potentials, starting from the crystal as relaxed in r²SCAN", "program": "UPET 0.3.1; MACE 0.3.16; ASE 3.30", "run_in": "the learned potential PET-OMATPES", "as_run": ["Learned potentials relaxed the crystal again, with its symmetry kept, so the structure and all values here come from their relaxations and not from DFT's. They give no moments and no gap. This is PET-OMATPES's structure."], "in_general": "Up to four learned potentials, and not DFT, relax the crystal, its elements and its likeliest competing phases: PET-MAD 1.6 and PET-OMATPES, which learned r²SCAN, and PET-OMat and MACE-MPA-0, which learned PBE. The first that suits it gives the values. None has dispersion or tells magnetic orders apart. For nine in ten dense, nonmagnetic crystals, volume was within 1% of r²SCAN's, and energy above competing phases within 25 meV per atom. ASE relaxes each structure, and our own scripts compare their energies. A gas is taken as a solid, with a fixed correction to r²SCAN's gas in the potentials that learned that functional.", "caveats": ["In our tests against r²SCAN, PET-OMATPES's formation energies were typically 0.1 eV too low for each Co (with a scatter of 0.1)."]}, "notes": ["potential | learned from | space group | volume (Å³ per atom) | formation energy (eV per atom) | height above the lowest mixture (meV per atom) | height above the formula's lowest other listed structure (meV per atom)", "In our tests against r²SCAN, PET-OMATPES's formation energies were typically 0.1 eV too low for each Co (with a scatter of 0.1).", "Fixed settings of the potentials' relaxations of a crystal and its competing phases, unless a run says otherwise: BFGS moves the atoms and the cell together, in steps of up to 0.15 Å, until the forces are under 0.003 eV/Å or ten energies in a row lie within 0.04 meV per atom. It stops after 300 steps, or fewer in a cell of over 20 atoms, and has then settled only if its energy moved by under 2 meV per atom in the last fifth of those steps."], "structure": {"cell": {"a": 4.383}, "sites": [["Co", "4a", 0.1043, 0.1043, 0.1043], ["Si", "4a", 0.4064, 0.4064, 0.4064]], "relaxed_in": "r²SCAN", "starting_structure": "a measured one from the Crystallography Open Database"}, "values": {"volume_in_a_learned_potential_at_its_own_relaxed_structure_in_Å³_per_atom": 10.53, "formation_energy_in_a_learned_potential_at_its_own_relaxed_structures_in_eV_per_atom": -0.491, "energy_above_competing_phases_in_a_learned_potential_at_its_own_relaxed_structures_in_meV_per_atom": -105}, "notes_on_the_results": {"notes": ["Learned potentials relaxed the crystal again, with its symmetry kept, so the structure and all values here come from their relaxations and not from DFT's. They give no moments and no gap. This is PET-OMATPES's structure.", "Relaxed CoSi: space group P2_13, 8 atoms in the primitive cell, 10.53 Å³ per atom, 6.86 g/cm³", "{\"group\": \"P2_13\", \"cell\": {\"a\": 4.384}, \"sites\": [[\"Co\", \"4a\", 0.1044, 0.1044, 0.1044], [\"Si\", \"4a\", 0.4063, 0.4063, 0.4063]]}", "Neighbours: Co has 7 Si (1 at 2.29, 3 at 2.31 and 3 at 2.40 Å) and 6 Co at 2.70 Å. Si has 7 Co (1 at 2.29, 3 at 2.31 and 3 at 2.40 Å) and 6 Si at 2.71 Å.", "PET-OMATPES | r²SCAN | P2_13 | 10.53 | −0.491 | −105 | −33", "PET-OMat | PBE | P2_13 | 10.86 | −0.613 | −136 | −41", "MACE-MPA-0 | PBE | P2_13 | 10.74 | −0.613 | −120 | −58", "Each potential's energies are on its own scale. It relaxed the elements too, and the listed phases that were likeliest to compete: 7 compounds of other formulas and one other structure of this formula. In PET-OMATPES the energy above these competing phases is −105 meV per atom, which is the height above the mixture.", "PET-MAD is left out, since it learned from calculations without spin. Given the above, the following numbers count as no result, and can be far off. PET-MAD gave a volume of 10.49 Å³ per atom, a formation energy of −0.756 eV per atom, a height of −129 meV per atom above the lowest mixture and a height of −37 meV per atom above the formula's lowest other listed structure.", "In PET-OMATPES, MACE-MPA-0 and PET-MAD, the lowest mixture is 57% Co₅Si₃ (structure by analogy, space group Pbam) and 43% CoSi₂ (from the Materials Project, space group Fm-3m), by atoms. In PET-OMat, it is 64% Co₃Si₄ (structure by analogy, space group Pnma) and 36% Co₅Si₃ (structure by analogy, space group Pbam), by atoms. In each potential, the formula's lowest other listed structure is CoSi (structure by analogy, space group P2_1/c).", "Relaxing the crystal took 5 steps in PET-OMATPES (from PET-OMat's result), 4 steps in PET-OMat and 5 steps in MACE-MPA-0."]}, "run_times": {"this_calculation": ["The learned potentials MACE-MPA-0, PET-MAD, PET-OMat and PET-OMATPES, relaxation in each, 13 runs: from 15 s (2 atoms) to 50 s (28 atoms) on 4 vCPUs (AMD EPYC), summing to 6.3 min."]}}